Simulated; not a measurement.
{"formula": "HfZr3O8", "space_group": "P1", "property": "vacancy", "of": {"defect": "Zr vacancy", "site": ["Zr", "1a", 0.5339, 0.4999, 0.0624], "charge": 0}, "method": {"name": "r²SCAN supercell, relaxed in a fixed cell", "program": "dft", "known_error": "In 25 pure metals the vacancy's energy was 0.3 eV from the measured one on average and up to 1.1 eV off, and five vacancies other than O's in compounds with a gap were 0.2 to 1.1 eV too low; no alloy or metallic compound was checked, and of magnetic compounds only two oxides, whose O vacancies were 0.3 and 0.9 eV too high."}, "notes": ["Those differ slightly, which adds to the error of any difference between the runs, and can by itself fail a check.", "It is in a supercell of 96 atoms that repeats every 10.6 Å.", "In the compound the chemical potential of Zr is at most its element's, and wherever it is lower, the vacancy costs less by as much.", "Only the neutral defect was calculated, though in a crystal with a gap a charged one may cost less.", "An element's sites are numbered in the order in which the structure lists them.", "The values leave out spin–orbit coupling.", "The remaining notes are on the crystal's structure and ground state.", "The gap in r²SCAN is typically 20 to 30% too narrow, by our tests."], "structure": {"cell": {"a": 5.062, "b": 5.088, "c": 5.276, "alpha": 89.92, "beta": 89.98, "gamma": 89.85}, "sites": [["Hf", "1a", 0, 0, 0], ["Zr", "1a", 0.0015, 0.4996, 0.5627], ["Zr", "1a", 0.534, 0.9992, 0.501], ["Zr", "1a", 0.5339, 0.4999, 0.0624], ["O", "1a", 0.1996, 0.8585, 0.6688], ["O", "1a", 0.2, 0.3551, 0.8999], ["O", "1a", 0.3337, 0.8597, 0.1672], ["O", "1a", 0.3392, 0.361, 0.4006], ["O", "1a", 0.732, 0.7508, 0.8025], ["O", "1a", 0.7329, 0.2495, 0.7626], ["O", "1a", 0.8059, 0.7519, 0.3005], ["O", "1a", 0.807, 0.2502, 0.261]], "relaxed_in": "r²SCAN", "starting_structure": "an ordered model of a disordered alloy, made by putting other elements into a structure from the Materials Project or the Crystallography Open Database and relaxing it with the learned potential PET-OMat"}, "values": {"formation_energy_with_its_atom_put_in_its_element_eV": 15.49, "element_as": "ω-Zr (space group P6/mmm, lower in r²SCAN than its usual form)", "change_of_net_moment_muB": 0.0}, "ground_state": {"method": "r²SCAN", "program": "dft", "energy_above_hull_meV_per_atom": 18, "magnetic_order": "none"}, "notes_on_the_results": {"notes": ["Of the sites that DFT relaxed, the cheapest is Zr3. With no atom moved, it would take 19.98 eV in a run without spin, and perhaps far less with spin.", "Relaxing moves the nearest atoms: 7 O by between 1.16 Å inwards and 0.30 Å outwards. That counts only the distance from the site, and the whole move is up to 2.17 Å. The distances that shorten by 0.4 Å or more, to under 3.6 Å, are 1 O–O from 3.01 to 1.44 Å, 1 O–O from 3.41 to 1.45 Å, 1 Hf–O from 5.25 to 3.14 Å, 1 O–Zr from 4.25 to 3.20 Å, 1 O–Zr from 4.87 to 3.21 Å, 1 O–Zr from 4.49 to 3.56 Å and 4 more, which may include new bonds.", "The crystal's gap in r²SCAN is 4.43 eV, and the vacancy leaves no level deep in it, and no free electrons or holes. Its empty levels lie down to about 0.3 eV under the conduction band, and its filled levels lie up to about 0.3 eV above the valence band.", "A learned potential (PET-OMat) gave DFT its first guesses. It also pushed the atoms around this vacancy to look for other minima, and found 17 low ones, of which DFT took the five lowest. One of those led DFT to the form that counts. Such a search can miss a still lower one. 18 further starting structures for DFT had a new bond or two between the vacancy's anions. Those gave no clearly lower form. Also relaxed: Zr2 from a pushed guess, at the same energy (its largest move is O's 2.17 Å and its shortest new contact is O–O at 1.43 Å); Zr1 from a pushed guess, 0.03 eV higher (its largest move is O's 2.15 Å and its shortest new contact is O–O at 1.44 Å); Zr2 from another pushed guess, 0.15 eV higher (its largest move is O's 1.99 Å, its shortest new contact is O–O at 1.44 Å and its highest filled level lies about 0.7 eV above the valence band); Zr2 from another pushed guess, 0.19 eV higher; Zr1 from another pushed guess, 0.23 eV higher; Zr3 from another pushed guess, 0.23 eV higher; Zr3 from another pushed guess, 0.26 eV higher; Zr1 from a starting structure with bonded anions, 0.30 eV higher; Zr2 from another pushed guess, 0.54 eV higher; Zr2 from another pushed guess, 0.65 eV higher; Zr1 from another pushed guess, 0.65 eV higher; Zr3 from another pushed guess, 0.66 eV higher; and 22 more."]}, "run_times": {"this_property": ["The learned potential PET-OMat, relaxations of a supercell with a vacancy (95 atoms, 3 defect positions): 3.3 min on 16 vCPUs (Intel Xeon).", "r²SCAN relaxation in a fixed cell, 60 runs (8 k-points): from 57 s (96 atoms, 6 steps) to 5.7 min (95 atoms, spin-polarised, 12 steps) on 16 vCPUs (AMD EPYC), summing to 2.7 h.", "r²SCAN single point, 104 runs: from 12 s (12 atoms, 216 k-points) to 2.5 min (95 atoms, 8 k-points, spin-polarised) on 16 vCPUs (AMD EPYC), summing to 2.3 h.", "r²SCAN single point (12 atoms, 64 k-points): 14 s on 4 vCPUs (AMD EPYC).", "r²SCAN single point, 8 runs (95 atoms, 8 k-points, spin-polarised): 5.0 to 11 min each on 16 vCPUs (AMD EPYC), summing to 53 min.", "r²SCAN single point (95 atoms, 8 k-points, spin-polarised): 12 min on 32 vCPUs (AMD EPYC).", "r²SCAN single point, with its SCF unconverged (95 atoms, 8 k-points, spin-polarised): 28 min on 16 vCPUs (AMD EPYC).", "Together these used 109 vCPU-hours.", "Its runs, timed or not, include those on the perfect crystal, but not any shared ones behind its element's energy."]}}